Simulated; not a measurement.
{"formula": "OsClF3", "space_group": "P-1", "property": "orbital make-up of the electronic states", "method": {"name": "r²SCAN+rVV10, with Löwdin's projections of the states", "program": "our DFT code", "known_error": "In our tests on 61 crystals, our DFT code and VASP agreed within 0.05 eV on a centre and 1 point on a share nine times in ten, but another choice of orbitals often changes a share by 10 to 60% of itself, and typically moves a centre by 0.1 eV, or by 0.3 for an early metal's d and 0.7 for a metal's p."}, "notes": ["Our DFT code projects the states on free atoms' orbitals, made orthogonal by Löwdin's method, and our own script averages over energy, so counts and shares are approximate.", "A shell's centre is the mean energy of the middle 80% of its filled states, over all its element's atoms, and its marks are the means around their 10% and 90% points. Its count includes its share of the bonds, so a formally empty shell has one too.", "What a shell has below the lowest energy that is counted, as in the 2s bands of N, O and F, is left out, so its count can be short.", "Energies are from the valence-band top, and states are counted down to −12 eV. A shell may have gaps between its marks, so its centre is a mean and needn't be a level. Weight in a distant band can pull a mark far out, and the centre too.", "The shares of the highest filled and the lowest empty state are means over any states that are degenerate with them. Those within 0.3 eV can differ, since a flatter band nearby can outweigh that state.", "The rest of the states lies in shells that aren't named, such as most elements' outer s, or in no orbital, as between the atoms. Most metals' empty p shells aren't projected on, so their neighbours' counts and shares take in part of that weight.", "These states are calculated without spin–orbit coupling, which would split Os 5d.", "The remaining notes are on the crystal's structure and ground state.", "Without a U, the gap in r²SCAN+rVV10 of a compound with moments on an open d shell can be several times too narrow.", "The magnetic orders were compared without spin–orbit coupling, which is strong on Os, and can change which is lowest.", "r²SCAN+rVV10 can choose the wrong magnetic order, or give one to a crystal that really has none."], "caution": "The crystal's structure or ground state is in some doubt; see the notes after the results.", "structure": {"cell": {"a": 5.347, "b": 5.421, "c": 5.849, "alpha": 95.35, "beta": 102.18, "gamma": 92.27}, "sites": [["Os", "2i", 0.2071, 0.0524, 0.0747], ["Cl", "2i", 0.1785, 0.2716, 0.4017], ["F", "2i", 0.2311, 0.3371, 0.9224], ["F", "2i", 0.2845, 0.7753, 0.2366], ["F", "2i", 0.352, 0.8815, 0.8262]], "relaxed_in": "r²SCAN+rVV10", "starting_structure": "a calculated one from the Alexandria database"}, "values": {"filled_shells": {"Os 5d": {"electrons_per_atom": 5.5, "centre_eV": -4.62, "lower_mark_eV": -6.9, "upper_mark_eV": -0.7}, "Cl 3p": {"electrons_per_atom": 5.1, "centre_eV": -2.53, "lower_mark_eV": -5.0, "upper_mark_eV": -0.8}, "F 2p": {"electrons_per_atom": 5.5, "centre_eV": -4.34, "lower_mark_eV": -6.7, "upper_mark_eV": -2.3}}, "shares_within_0.3_eV_of_the_valence_band_top_percent": {"Os 5d": 47, "Cl 3p": 26, "F 2p": 26, "the rest": 1}, "shares_within_0.3_eV_of_the_conduction_band_bottom_percent": {"Os 5d": 69, "Cl 3p": 17, "F 2p": 12, "the rest": 1}, "shares_of_the_highest_filled_state_percent": {"Os 5d": 45, "Cl 3p": 29, "F 2p": 25, "the rest": 1}, "shares_of_the_lowest_empty_state_percent": {"Os 5d": 75, "Cl 3p": 20, "F 2p": 5, "the rest": 1}}, "ground_state": {"method": "r²SCAN+rVV10", "program": "our DFT code", "energy_above_hull_meV_per_atom": 29, "magnetic_order": "antiferromagnetic"}, "notes_on_the_results": {"notes": ["The remaining notes are on the crystal's structure and ground state.", "The crystal's relaxation moved far from the starting structure."]}, "run_times": {"this_property": ["Our DFT code, r²SCAN+rVV10 single point with density of states (20 atoms, 4×4×4 k-mesh, 648-point k-mesh for the density of states, spin-polarised): 1.8 min on 16 vCPUs (Intel Xeon)."]}}